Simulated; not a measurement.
{"formula": "Cu2GeSe3", "space_group": "Cc", "property": "electronic permittivity and Born charges", "method": {"name": "HSE06 perturbation theory, with the ions held, on the structure from r²SCAN", "program": "dft", "known_error": "In our tests of HSE06 on 19 crystals without moments, the electronic permittivity was typically 2% from the measured one, and at worst 35% too low."}, "notes": ["The structure's stability wasn't tested in HSE06.", "The remaining notes are on the crystal's structure and ground state.", "r²SCAN puts Cu's and Ag's filled d levels too high, so such a compound's gap is typically 0.6 to 1.1 eV too narrow, and can close."], "caution": "Some of these results are doubtful; see the notes after them.", "structure": {"cell": {"a": 6.784, "b": 11.822, "c": 6.826, "beta": 109.16}, "sites": [["Cu", "4a", 0, 0.0842, 0], ["Cu", "4a", 0.0117, 0.2521, 0.5025], ["Ge", "4a", 0.0228, 0.4129, 0.0196], ["Se", "4a", 0.3798, 0.0847, 0.1314], ["Se", "4a", 0.3851, 0.2498, 0.6321], ["Se", "4a", 0.3931, 0.4151, 0.1281]], "relaxed_in": "r²SCAN", "starting_structure": "a measured one from the Crystallography Open Database"}, "values": {"electronic_permittivity": null, "refractive_index": null, "principal_refractive_indices": null, "birefringence": null, "reflectance_below_the_gap": null, "electronic_polarisability_Å3_per_formula_unit": null, "electronic_permittivity_tensor": null, "born_charges_e": null}, "ground_state": {"method": "r²SCAN", "program": "dft", "energy_above_hull_meV_per_atom": 12, "magnetic_order": "none"}, "notes_on_the_results": {"notes": ["The numbers that follow are only as calculated, and are too unsure to count as results. The response to a field didn't converge with the k-points of our usual mesh, and no finer one was run.", "Electronic permittivity ε∞, with the ions held: 9.81 along b, and from 9.45 to 10.10 in the plane of a and c, with a mean of 9.79. Well below the gap and above the vibrations, the mean gives a refractive index of 3.128, and the birefringence is 0.105.", "Born charges in e, as means over directions: Cu1 +0.95, Cu2 +0.96, Ge +2.74 (principal values +2.27, +2.72 and +3.22), Se1 −1.75 (principal values −3.20, −1.16 and −0.89), Se2 −1.40 (principal values −1.58, −1.45 and −1.17), Se3 −1.49 (principal values −1.79, −1.41 and −1.28).", "Where the gap without exact exchange is narrow or closed, as it is here, HSE06's electronic permittivity can be far off."]}, "run_times": {"this_property": ["HSE06 single point (12 atoms, 36 k-points): 47 s on 16 vCPUs (AMD EPYC).", "HSE06 DFPT permittivity and Born charges with their ground state (12 atoms, 36 k-points): 18 min on 32 vCPUs (AMD EPYC).", "Together these used 10 vCPU-hours."]}}